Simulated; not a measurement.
{"formula": "RbBiCrI6", "space_group": "C2", "property": "refractive index and optical absorption", "method": {"name": "r²SCAN+U+rVV10 by independent particles, moved to HSE06's gap, without excitons, local fields, phonons or spin–orbit coupling", "program": "dft", "known_error": "We have no test on magnets, and in our tests on 54 other crystals with direct gaps over 1.2 eV, it missed the refractive index measured below the gap by 3% on average."}, "notes": ["Spin–orbit coupling, which is left out, narrows the band gap by an estimated 0.09 eV, and may move the onsets by as much.", "The onsets share the error of HSE06's gap. In our tests on 44 magnetic insulators of 3d metals, HSE06 missed the measured gap, mostly an edge of absorption, by 0.7 eV on average, and was usually too wide.", "The remaining notes are on the crystal's structure and ground state.", "In our tests on five chlorides and bromides, the gap in r²SCAN with a U was up to 1.5 eV too narrow.", "r²SCAN+U+rVV10 can choose the wrong magnetic order, or give one to a crystal that really has none.", "With a U, an order of the d orbitals can distort a crystal far more than it really does."], "caution": "Some of these results are doubtful; see the notes after them.", "structure": {"cell": {"a": 7.923, "b": 13.05, "c": 7.69, "beta": 93.29}, "sites": [["Rb", "2a", 0, 0, 0], ["Bi", "2b", 0, 0.3356, 0.5], ["Cr", "2b", 0, 0.6751, 0.5], ["I", "4c", 0.1239, 0.5244, 0.727], ["I", "4c", 0.1747, 0.8221, 0.7049], ["I", "4c", 0.1938, 0.1936, 0.7473]], "relaxed_in": "r²SCAN+U+rVV10 (U = 1 eV on Cr)", "starting_structure": "a calculated one from the Alexandria database"}, "values": {"refractive_index_at_long_wavelengths": 2.09, "electronic_permittivity": 4.35, "refractive_index_at_589_nm": 2.19, "refractive_index_at_589_nm_by_polarisation": {"at 16° from c": 2.13, "at 14° from b": 2.22, "at 24° from a": 2.23}, "birefringence_at_long_wavelengths": 0.077, "birefringence_at_589_nm": 0.1, "abbe_number": null, "onset_of_direct_absorption_at_1_per_μm_eV": 2.57, "onset_above_band_gap_eV": 0.07, "onset_of_direct_absorption_at_10_per_μm_eV": 4.39, "direct_absorption_at_589_nm_per_μm": 0, "efficiency_of_an_ideal_solar_cell_0.5_μm_thick_by_direct_absorption_percent": 3.0}, "ground_state": {"method": "r²SCAN+U+rVV10", "program": "dft", "energy_above_hull_meV_per_atom": 53, "magnetic_order": "antiferromagnetic", "kind_of_order_is_decided_in_this_method": false}, "notes_on_the_results": {"notes": ["Every transition is moved up by 1.32 eV, which makes the least direct gap 2.57 eV, as in HSE06. The band gap in HSE06 is 2.50 eV, and without phonons nothing is absorbed between the two.", "The transition across r²SCAN+U+rVV10's least direct gap is weak: its Kane energy 2|p|²/m is 0.02 eV, as a mean over polarisations. The first transition at that point whose mean Kane energy is 1 eV or more lies 2.02 eV higher.", "Some polarisation reaches 1 per μm at 2.57 eV, but from 2.68 to 3.43 eV none does, and only at 3.46 eV do they all. The first polarisation lies at 25° from a and the last at 34° from c, 79° apart. In between, the strongest absorption falls back to 0.00 per μm, at 2.83 eV.", "Up to 10 eV, the mean ε₂, smoothed by 0.1 eV, has peaks of 0.87 at 3.6 eV, 9.9 at 5.0 eV and 3.4 at 6.6 eV.", "The mean index rises by 0.1312 from 656 to 486 nm, for an Abbe number of 9.1, which doesn't count, since the crystal absorbs at or near those wavelengths.", "Sunlight (AM1.5G) offers 6.2 mA/cm² above the band gap of 2.50 eV, of which a film 500 nm thick on a mirror, with no reflection at its front, absorbs 1.5 by direct transitions. With only the radiative loss of a perfect absorber with that gap, a film's efficiency would be 3.0%. That is as uncertain as the absorption near the edge.", "The shift exceeds the gap that it corrects, so the strength of the absorption near the edge is uncertain. Where that absorption is strong, the index is uncertain too, even at long wavelengths. In a magnet one shift for all transitions is crude, and those within an ion's own shell, which colour many such crystals, are missing. If p, d or f levels of Bi and I form a band edge, spin–orbit coupling mixes them, which can brighten a weak or forbidden transition, though not one that parity forbids, and can shrink the spread between polarisations.", "A weaker band lies below the main absorption, and the onset at 1 per μm may be either's.", "The remaining notes are on the crystal's structure and ground state.", "The crystal's relaxation began in space group P312 with 9 atoms in the primitive cell, and didn't keep that symmetry.", "The magnetic order is undecided, since the lowest states are too close to rank with confidence. The spins lie 7.6 Å or more apart and hardly couple, so they would be paramagnetic at all but the lowest temperatures.", "The gap depends on the order: in r²SCAN+U+rVV10 and on the same k-points, another state, with a net moment of 4.0 μB per formula unit, has a gap that is 0.13 eV narrower."]}, "run_times": {"this_property": ["HSE06 single point with band energies (18 atoms, 12 k-points, bands at 6 k-points, spin-polarised): 1.8 min on 32 vCPUs (Intel Xeon).", "r²SCAN+U+rVV10 single point with independent-particle optics (18 atoms, 90 k-points, 280 bands, k·p interpolation between the k-points, spin-polarised): 9.2 min on 16 vCPUs (Intel Xeon).", "r²SCAN+U+rVV10 single point with independent-particle optics (18 atoms, 90 k-points, 1 k-point for the optics, 43 empty bands, spin-polarised): 2.2 min on 16 vCPUs (AMD EPYC).", "Together these used 4.0 vCPU-hours."]}}